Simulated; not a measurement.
{"what": "Decomposition of Al(N(CH3)2)2F in the gas", "formula": "AlC4H12N2F", "about": "The first step by which one uncharged molecule falls into two, in the gas, which competes with atomic layer deposition. Routes of several steps, chains of radicals, reactions between molecules and those on surfaces weren't searched, and any of them can be far faster. The molecule is a precursor, a co-reactant or a possible by-product of a cycle that deposits a conductor, and may never have been made. Formulas show which atoms are joined, and no multiple bonds.", "method": {"program": "The DFT code, in Gaussian basis sets, with all electrons and scalar relativity (X2C), but for the values that are marked as in plane waves.", "search": "The learned potential OrbMol-v2 searched each species' shapes, conformers and spins. It also ranked the breaking of every bond outside a ring, and the usual eliminations, in which an atom or group moves through a ring of up to six to another that then leaves. It sought the saddles of up to six with low products. DFT followed the loss of each ligand from a metal, and what the potential found likeliest of the rest. Retro-ene steps, those that break two bonds of a ring, and most within one alkyl group weren't searched.", "structures": "The lowest few forms of each low spin, and the saddles, were relaxed in PBE0-D3(BJ), which also gave the harmonic vibrations. That used x2c-TZVPPall on C and H, and the energies' basis on other atoms.", "energies": "Single points on those structures, each with a search for lower electronic states, in x2c-TZVPPall (quadruple zeta from K on) with added diffuse functions, and with no counterpoise correction. Open shells are unrestricted, and so is a singlet where that lowers it. Each species has the spin that is lowest in ωB97M-V, which is the main method, and a saddle has the molecule's. ωB97M(2) is a double hybrid, which can fail badly for a partly filled d shell.", "CCSD(T)": "On restricted Hartree–Fock orbitals, in x2c-TZVPPall, plus MP2's change on going to x2c-QZVPPall with added diffuse functions. Hf to Hg instead have cc-pwCVTZ-PP and cc-pwCVQZ-PP, with core potentials. The valence is correlated, with any shells just under it. It isn't extrapolated to a complete basis.", "plane_waves": "Four functionals that are used on metals' surfaces are shown for comparison, and enter no rate. They are PAW single points on the same structures and spins, with 10 Å or more between periodic images, and cutoffs centred on 510 or 570 eV. RPBE has no dispersion, and optB88-vdW is close kin to rev-vdW-DF2, so their agreement shows little.", "thermal_terms": "An ideal gas of rigid rotors with unscaled harmonic vibrations, in one conformer. The entropy of modes under about 100 cm⁻¹ is damped by Grimme's formula. All the methods share these terms, and the spin–orbit shift.", "charges_and_bond_orders": "Intrinsic charges come from the DFT code's own form of intrinsic atomic orbitals, and bond orders are Wiberg–Mayer indices in similar orbitals.", "rates": "A channel with a saddle has transition-state theory's rate, with no tunnelling. One without is a rough ceiling, as no path was calculated: the equilibrium constant, times the rate at which its products would rejoin at every collision of hard spheres 5 Å across. That ceiling and kT/h cap every channel. A barrier to rejoining, a change of spin or the need to line up can make the real rate lower by powers of ten. Each is then slowed to 100 Pa of N2 by Lindemann and Hinshelwood's formula, with strong collisions and harmonic states. They're forward rates alone, and an error of 10 kJ/mol changes one 8-fold at 300 °C. The shared entropies' error can be tenfold too, and isn't in the spread."}, "check_against_measurements": "A check on 9 measured activation energies (of β-hydride elimination from alkyls of B, Al and Ga, and of the decay of SiH4, Si2H6 and GeH4) missed its marks, as only 5 gave a saddle in PBE0. With ωB97M-V added for such saddles, 9 of the same cases give one, and ωB97M-V is off by a mean of 10 kJ/mol (6.3%), and most on Si2H6, whose saddle lies under its products. Its changes between like molecules are 83% off, and too few are clear for a verdict. On 36 measured main-group bond enthalpies (nearly all to H, halogens or alkyls, and none of them to Ga or In), ωB97M-V is off by a mean of 10 kJ/mol (3.1%), and passes the marks that were set beforehand. Those had too few cases like this molecule's fastest channel to check it. Against 5 measured rates of silanes' and aluminium alkyls' eliminations at high pressure, the rates were off by a mean factor of 18.1 in ωB97M-V, 19.8 in PBE0-D3(BJ) and 86.0 in r²SCAN-D4. As free-energy barriers, in ωB97M-V, 8 differences between them of over 0.2 eV (0.68 on average) were 29% off, and 100% had the right sign. So ωB97M-V missed our pass mark (tenfold, with differences under 50% off and 85% right in sign). No transition metal's rate was checked, nor the slowing at low pressure.", "searched": {"starts_of_the_molecule": 36, "channels_ranked_by_the_learned_potential": 9, "saddles_sought": 3, "saddles_that_it_found": 3}, "channels": [{"reaction": "Al(N(CH3)2)2F → AlH(N(CH3)2)F + CH3NCH2", "how": "H moves from C to Al through a ring of 4 atoms, and the bond between that Al and N breaks", "products_less_the_molecule": {"enthalpy_at_298_K_kJ_per_mol": {"ωB97M-V": 164.3, "PBE0-D3(BJ)": 173.4, "r²SCAN-D4": 169.2, "ωB97M(2)": 163.0, "CCSD(T)": 162.0}, "agreement": "They agree on its sign, and span 11 kJ/mol, or 7% of ωB97M-V's.", "the_same_in_plane_waves": {"rev-vdW-DF2": 150.5, "r²SCAN+rVV10": 170.9, "optB88-vdW": 150.8, "RPBE": 121.4}, "PBE0-D3(BJ)_entropy_at_298_K_and_1_bar_J_per_mol_K": 170}, "saddle": {"notes": "It's the lowest of 24 tries with the learned potential, refined in PBE0-D3(BJ). Only the potential's own saddle, which lies close by, was followed downhill to both sides.", "over_the_molecule": {"enthalpy_at_298_K_kJ_per_mol": {"ωB97M-V": 174.9, "PBE0-D3(BJ)": 168.3, "r²SCAN-D4": 157.6, "ωB97M(2)": 179.2, "CCSD(T)": 178.2}, "agreement": "They agree on its sign, and span 22 kJ/mol, or 12% of ωB97M-V's.", "the_same_in_plane_waves": {"rev-vdW-DF2": 152.3, "r²SCAN+rVV10": 156.6, "optB88-vdW": 152.4, "RPBE": 154.1}, "PBE0-D3(BJ)_entropy_at_298_K_and_1_bar_J_per_mol_K": 9}, "in_PBE0-D3(BJ)": {"imaginary_wavenumber_cm⁻¹": 555, "breaking": [{"bond": "C–H", "length_Å": 1.744, "PBE0_order": 0.28}, {"bond": "Al–N", "length_Å": 1.957, "PBE0_order": 0.42}], "forming": [{"bond": "Al–H", "length_Å": 1.71, "PBE0_order": 0.47}], "atoms_Å": "Al 0.000 0.000 0.000; C -1.652 -1.110 0.988; H -1.869 -1.428 2.010; H -2.407 -0.486 0.518; H -0.809 0.339 1.468; N -0.816 -1.767 0.205; C 0.003 -2.776 0.856; H -0.603 -3.413 1.505; H 0.804 -2.327 1.458; H 0.471 -3.400 0.097; C 2.657 -0.362 -0.830; H 3.187 -1.305 -0.626; H 2.119 -0.484 -1.774; H 3.421 0.411 -0.991; N 1.758 -0.001 0.238; C 2.436 0.209 1.488; H 3.205 0.990 1.403; H 1.734 0.519 2.265; H 2.945 -0.701 1.845; F -0.730 0.778 -1.270"}}, "forward_rate_at_300_°C": {"log10_per_s_in_100_Pa_of_N2": {"ωB97M-V": -2.5, "PBE0-D3(BJ)": -1.9, "r²SCAN-D4": -0.9, "ωB97M(2)": -2.9, "CCSD(T)": -2.8}, "in_ωB97M-V": {"at_high_pressure": {"log10_per_s": -2.5, "Arrhenius_energy_kJ_per_mol": 178, "log10_of_the_prefactor_per_s": 13.7}, "log10_of_the_share_of_10_Pa_of_this_reactant_that_this_step_alone_would_split_at_equilibrium": -1.0}}}, {"reaction": "Al(N(CH3)2)2F → Al(N(CH3)2)(CH3N)F + CH3", "how": "a covalent bond breaks", "products_less_the_molecule": {"enthalpy_at_298_K_kJ_per_mol": {"ωB97M-V": 364.6, "PBE0-D3(BJ)": 355.3, "r²SCAN-D4": 328.4, "ωB97M(2)": 372.5, "CCSD(T)": 365.2}, "agreement": "They agree on its sign, and span 44 kJ/mol, or 12% of ωB97M-V's.", "the_same_in_plane_waves": {"rev-vdW-DF2": 358.9, "r²SCAN+rVV10": 330.7, "optB88-vdW": 350.0, "RPBE": 315.1}, "PBE0-D3(BJ)_entropy_at_298_K_and_1_bar_J_per_mol_K": 190}, "ceiling_on_the_forward_rate_at_300_°C": {"log10_per_s_in_100_Pa_of_N2": {"ωB97M-V": -13.4, "PBE0-D3(BJ)": -12.5, "r²SCAN-D4": -10.0, "ωB97M(2)": -14.1, "CCSD(T)": -13.4}, "in_ωB97M-V": {"at_high_pressure": {"log10_per_s": -13.4, "Arrhenius_energy_kJ_per_mol": 363, "log10_of_the_prefactor_per_s": 19.7}, "log10_of_the_share_of_10_Pa_of_this_reactant_that_this_step_alone_would_split_at_equilibrium": -9.7}}}, {"reaction": "Al(N(CH3)2)2F → Al(N(CH3)2)F + N(CH3)2", "how": "a ligand leaves the metal", "products_less_the_molecule": {"enthalpy_at_298_K_kJ_per_mol": {"ωB97M-V": 390.1, "PBE0-D3(BJ)": 359.7, "r²SCAN-D4": 349.8, "ωB97M(2)": 383.4, "CCSD(T)": 385.8}, "agreement": "They agree on its sign, and span 40 kJ/mol, or 10% of ωB97M-V's.", "the_same_in_plane_waves": {"rev-vdW-DF2": 353.1, "r²SCAN+rVV10": 350.8, "optB88-vdW": 354.6, "RPBE": 313.8}, "PBE0-D3(BJ)_entropy_at_298_K_and_1_bar_J_per_mol_K": 192}, "ceiling_on_the_forward_rate_at_300_°C": {"log10_per_s_in_100_Pa_of_N2": {"ωB97M-V": -15.6, "PBE0-D3(BJ)": -12.9, "r²SCAN-D4": -12.0, "ωB97M(2)": -15.0, "CCSD(T)": -15.2}, "in_ωB97M-V": {"at_high_pressure": {"log10_per_s": -15.6, "Arrhenius_energy_kJ_per_mol": 388, "log10_of_the_prefactor_per_s": 19.8}, "log10_of_the_share_of_10_Pa_of_this_reactant_that_this_step_alone_would_split_at_equilibrium": -10.7}}}, {"reaction": "Al(N(CH3)2)2F → Al(N(CH3)2)2 + F", "how": "a ligand leaves the metal", "products_less_the_molecule": {"enthalpy_at_298_K_kJ_per_mol": {"ωB97M-V": 672.2, "PBE0-D3(BJ)": 638.5, "r²SCAN-D4": 648.2, "ωB97M(2)": 659.6, "CCSD(T)": 665.6}, "agreement": "They agree on its sign, and span 34 kJ/mol, or 5% of ωB97M-V's.", "the_same_in_plane_waves": {"rev-vdW-DF2": 663.8, "r²SCAN+rVV10": 653.9, "optB88-vdW": 662.5, "RPBE": 625.6}, "spin–orbit_shift_within_those_kJ_per_mol (only degenerate radicals' and atoms' first-order lowering)": -1.7, "PBE0-D3(BJ)_entropy_at_298_K_and_1_bar_J_per_mol_K": 139}, "ceiling_on_the_forward_rate_at_300_°C": {"log10_per_s_in_100_Pa_of_N2": {"ωB97M-V": -44.0, "PBE0-D3(BJ)": -40.9, "r²SCAN-D4": -41.8, "ωB97M(2)": -42.8, "CCSD(T)": -43.4}, "in_ωB97M-V": {"at_high_pressure": {"log10_per_s": -44.0, "Arrhenius_energy_kJ_per_mol": 671, "log10_of_the_prefactor_per_s": 17.2}, "log10_of_the_share_of_10_Pa_of_this_reactant_that_this_step_alone_would_split_at_equilibrium": -25.0}}}], "these_channels_together": {"conditions": "10 Pa of the vapour in 100 Pa of N2. In ωB97M-V at 300 °C the fastest is Al(N(CH3)2)2F → AlH(N(CH3)2)F + CH3NCH2, which has the rate of its saddle. It's for single molecules, with no oligomer counted.", "fastest_of_them_at_300_°C": "the same in every method", "log10_of_the_forward_rate_per_s": {"100 °C": {"ωB97M-V": -11.1, "PBE0-D3(BJ)": -10.2, "r²SCAN-D4": -8.7, "ωB97M(2)": -11.7, "CCSD(T)": -11.6}, "200 °C": {"ωB97M-V": -5.9, "PBE0-D3(BJ)": -5.2, "r²SCAN-D4": -4.0, "ωB97M(2)": -6.4, "CCSD(T)": -6.3}, "300 °C": {"ωB97M-V": -2.5, "PBE0-D3(BJ)": -1.9, "r²SCAN-D4": -0.9, "ωB97M(2)": -2.9, "CCSD(T)": -2.8}, "400 °C": {"ωB97M-V": -0.1, "PBE0-D3(BJ)": 0.4, "r²SCAN-D4": 1.3, "ωB97M(2)": -0.4, "CCSD(T)": -0.3}}, "spread_across_methods_in_powers_of_ten": {"100 °C": 3.0, "200 °C": 2.4, "300 °C": 2.0, "400 °C": 1.7}, "°C_at_which_the_forward_rate_reaches_0.01_per_s": {"ωB97M-V": 320, "PBE0-D3(BJ)": 295, "r²SCAN-D4": 260, "ωB97M(2)": 330, "CCSD(T)": 330}, "°C_at_which_Al(N(CH3)2)2F → AlH(N(CH3)2)F + CH3NCH2_alone_would_split_1%_of_10_Pa_of_its_reactant_at_equilibrium": {"ωB97M-V": 230, "PBE0-D3(BJ)": 255, "r²SCAN-D4": 245, "ωB97M(2)": 225, "CCSD(T)": 225}}, "species": [{"species": "Al(N(CH3)2)2F", "spin_in_ωB97M-V": "singlet", "in_PBE0-D3(BJ)": {"ligands": [{"ligand": "N(CH3)2", "count": 2, "distances_Å": {"Al–N": [1.764]}, "summed_bond_order": 0.87, "intrinsic_charge_e": -0.39}, {"ligand": "F", "count": 1, "distances_Å": {"Al–F": [1.656]}, "summed_bond_order": 0.64, "intrinsic_charge_e": -0.61}], "centre's_charge_e": {"intrinsic": 1.39, "Bader": 2.47}, "dipole_moment_D": 1.98, "highest_filled_level_eV": -6.17, "orbital_gap_eV": 5.72, "zero_point_energy_kJ_per_mol": 440.1, "entropy_at_298_K_J_per_mol_K": 433, "atoms_Å": "Al 0.000 0.000 0.000; C -2.533 -0.866 0.838; H -2.942 -0.677 1.840; H -3.048 -1.750 0.438; H -2.792 -0.016 0.204; N -1.102 -1.063 0.876; C -0.732 -2.206 1.673; H -1.007 -2.078 2.729; H 0.343 -2.390 1.628; H -1.233 -3.116 1.315; C 2.585 0.781 -0.756; H 3.320 0.098 -1.205; H 1.985 1.205 -1.562; H 3.146 1.603 -0.290; N 1.749 0.102 0.207; C 2.510 -0.431 1.308; H 3.098 0.355 1.801; H 1.859 -0.871 2.065; H 3.217 -1.207 0.981; F -0.675 1.002 -1.133"}}, {"species": "Al(N(CH3)2)F", "spin_in_ωB97M-V": "doublet", "in_PBE0-D3(BJ)": {"ligands": [{"ligand": "N(CH3)2", "count": 1, "distances_Å": {"Al–N": [1.772]}, "summed_bond_order": 0.95, "intrinsic_charge_e": -0.36}, {"ligand": "F", "count": 1, "distances_Å": {"Al–F": [1.661]}, "summed_bond_order": 0.66, "intrinsic_charge_e": -0.61}], "centre's_charge_e": {"intrinsic": 0.98, "Bader": 1.68}, "atoms_Å": "Al 0.000 0.000 0.000; C 2.515 0.456 -1.220; H 3.056 -0.300 -1.805; H 1.855 0.998 -1.899; H 3.258 1.165 -0.832; N 1.759 -0.152 -0.148; C 2.588 -0.883 0.779; H 3.333 -0.230 1.253; H 1.984 -1.328 1.573; H 3.132 -1.695 0.279; F -0.781 0.881 -1.171"}}, {"species": "N(CH3)2", "spin_in_ωB97M-V": "doublet", "in_PBE0-D3(BJ)": {"bond_lengths_Å": {"C–H": [1.09, 1.1], "C–N": [1.43]}, "atoms_Å": "C 0.000 0.000 0.000; H 0.303 0.885 -0.580; H 0.842 -0.690 0.051; H -0.813 -0.475 -0.570; N -0.434 0.366 1.310; C -1.540 1.269 1.267; H -2.394 0.826 0.733; H -1.858 1.538 2.274; H -1.280 2.189 0.720"}}, {"species": "Al(N(CH3)2)2", "spin_in_ωB97M-V": "doublet", "in_PBE0-D3(BJ)": {"ligands": [{"ligand": "N(CH3)2", "count": 2, "distances_Å": {"Al–N": [1.789]}, "summed_bond_order": 0.92, "intrinsic_charge_e": -0.38}], "centre's_charge_e": {"intrinsic": 0.76, "Bader": 1.62}, "atoms_Å": "Al 0.000 0.000 0.000; C -2.225 0.839 1.603; H -3.263 0.517 1.437; H -2.061 1.750 1.024; H -2.136 1.103 2.666; N -1.280 -0.186 1.235; C -1.411 -1.365 2.055; H -0.659 -2.112 1.786; H -1.283 -1.135 3.123; H -2.398 -1.833 1.939; C 0.889 1.719 -2.081; H 1.839 1.313 -1.725; H 0.797 1.466 -3.147; H 0.951 2.815 -2.011; N -0.213 1.198 -1.311; C -1.486 1.675 -1.792; H -1.623 1.445 -2.858; H -1.582 2.765 -1.683; H -2.311 1.212 -1.247"}}, {"species": "F", "spin_in_ωB97M-V": "doublet"}, {"species": "Al(N(CH3)2)(CH3N)F", "spin_in_ωB97M-V": "doublet", "in_PBE0-D3(BJ)": {"ligands": [{"ligand": "CH3N", "count": 1, "distances_Å": {"Al–N": [1.755]}, "summed_bond_order": 0.92, "intrinsic_charge_e": -0.39}, {"ligand": "N(CH3)2", "count": 1, "distances_Å": {"Al–N": [1.759]}, "summed_bond_order": 0.86, "intrinsic_charge_e": -0.39}, {"ligand": "F", "count": 1, "distances_Å": {"Al–F": [1.652]}, "summed_bond_order": 0.64, "intrinsic_charge_e": -0.61}], "centre's_charge_e": {"intrinsic": 1.39, "Bader": 2.48}, "atoms_Å": "Al 0.000 0.000 0.000; C 2.701 -1.225 -0.784; H 2.461 -1.812 -1.687; H 2.867 -1.971 0.007; H 3.641 -0.702 -0.996; N 1.631 -0.363 -0.537; C 0.710 1.036 2.521; H 0.540 0.507 3.469; H 0.762 2.109 2.751; H 1.690 0.733 2.143; N -0.324 0.750 1.558; C -1.635 1.152 2.005; H -2.389 0.925 1.249; H -1.921 0.634 2.931; H -1.678 2.230 2.208; F -1.264 -0.240 -1.036"}}, {"species": "CH3", "spin_in_ωB97M-V": "doublet", "in_PBE0-D3(BJ)": {"bond_lengths_Å": {"C–H": [1.08]}, "atoms_Å": "C 0.000 0.000 0.000; H 0.208 0.568 0.894; H -0.318 -1.029 0.076; H 0.110 0.460 -0.970"}}, {"species": "AlH(N(CH3)2)F", "spin_in_ωB97M-V": "singlet", "in_PBE0-D3(BJ)": {"ligands": [{"ligand": "N(CH3)2", "count": 1, "distances_Å": {"Al–N": [1.76]}, "summed_bond_order": 0.92, "intrinsic_charge_e": -0.37}, {"ligand": "F", "count": 1, "distances_Å": {"Al–F": [1.653]}, "summed_bond_order": 0.65, "intrinsic_charge_e": -0.61}, {"ligand": "H", "count": 1, "distances_Å": {"Al–H": [1.568]}, "summed_bond_order": 0.9, "intrinsic_charge_e": -0.24}], "centre's_charge_e": {"intrinsic": 1.22, "Bader": 2.39}, "atoms_Å": "Al 0.000 0.000 0.000; C -1.133 2.153 1.412; H -1.958 1.437 1.429; H -0.884 2.399 2.453; H -1.499 3.072 0.936; N 0.005 1.610 0.709; C 1.121 2.525 0.660; H 1.960 2.082 0.120; H 0.850 3.461 0.154; H 1.469 2.788 1.668; F 1.371 -0.502 -0.776; H -1.250 -0.943 0.088"}}, {"species": "CH3NCH2", "spin_in_ωB97M-V": "singlet", "in_PBE0-D3(BJ)": {"bond_lengths_Å": {"C–H": [1.09, 1.1], "C–N": [1.26, 1.44]}, "atoms_Å": "C 0.000 0.000 0.000; H 0.490 0.944 -0.275; H -1.029 0.052 0.350; N 0.572 -1.117 -0.072; C 1.933 -1.149 -0.540; H 2.561 -1.608 0.227; H 1.991 -1.792 -1.421; H 2.336 -0.158 -0.790"}}], "relaxed_again_in_plane_waves": {"method": "From the same search, relaxed in rev-vdW-DF2 with the spin held, and with vibrations by finite differences. Its entropy is harmonic, at 1 bar, with softer modes raised to 50 cm⁻¹.", "species": [{"species": "Al(N(CH3)2)2F", "in_rev-vdW-DF2": {"spin": "singlet", "entropy_at_298_K_J_per_mol_K": 439, "wavenumbers_cm⁻¹_(imaginary_as_negative)": "41 65 114 137 150 174 216 232 240 245 268 280 302 348 380 543 706 816 992 993 1059 1060 1084 1085 1130 1132 1155 1163 1269 1278 1398 1404 1422 1428 1428 1431 1435 1438 1455 1457 1475 1475 2863 2864 2868 2872 2889 2890 2901 2902 3004 3009 3010 3013"}}]}, "run_times": ["search over shapes, conformers and spins, with the learned potential OrbMol-v2, 8 runs (4 to 20 atoms): 14 to 165 s each on 4 vCPUs (AMD EPYC, Intel Xeon).", "rev-vdW-DF2 relaxations and vibrations in plane waves, in the DFT code (20 atoms): 1,909 s on 8 vCPUs (AMD EPYC).", "single points in four functionals in plane waves, in the DFT code, in which at least one calculation stopped for want of memory, 2 runs (20 atoms): 58 to 91 s each on 8 vCPUs (AMD EPYC).", "single points in four functionals in plane waves, in the DFT code, 2 runs (20 atoms): 64 to 121 s each on 16 vCPUs (AMD EPYC).", "PBE0-D3(BJ) relaxations and vibrations, in the DFT code, 3 runs (16 to 20 atoms): 97 to 168 s each on 8 vCPUs (AMD EPYC).", "single points in four functionals, with PBE0's charges and bond orders, in the DFT code, 4 runs (16 to 20 atoms): 62 to 122 s each on 8 vCPUs (AMD EPYC).", "survey of the ways to fall apart, with the learned potential OrbMol-v2 (20 atoms): 59 s on 4 vCPUs (AMD EPYC).", "CCSD(T) in a triple-zeta basis, and MP2 in a quadruple-zeta one, in the DFT code, 5 runs (12 to 20 atoms): 23 to 1,046 s each on 16 vCPUs (AMD EPYC).", "PBE0-D3(BJ) relaxations and vibrations, in the DFT code, 6 runs (1 to 12 atoms): 5 to 116 s each on 4 vCPUs (AMD EPYC).", "single points in four functionals, with PBE0's charges and bond orders, in the DFT code, 6 runs (1 to 12 atoms): 7 to 67 s each on 4 vCPUs (AMD EPYC).", "CCSD(T) in a triple-zeta basis, and MP2 in a quadruple-zeta one, in the DFT code, 3 runs (8 to 11 atoms): 12 to 147 s each on 8 vCPUs (AMD EPYC).", "single points in four functionals in plane waves, in the DFT code, 9 runs (1 to 20 atoms): 52 to 240 s each on 8 vCPUs (AMD EPYC).", "CCSD(T) in a triple-zeta basis, and MP2 in a quadruple-zeta one, in the DFT code, 2 runs (1 to 4 atoms): 4 s each on 4 vCPUs (AMD EPYC).", "search for a saddle point, with the learned potential OrbMol-v2, 3 runs (20 atoms): 223 to 275 s each on 4 vCPUs (AMD EPYC, Intel Xeon).", "PBE0-D3(BJ) saddle search and vibrations, in the DFT code (20 atoms): 134 s on 8 vCPUs (AMD EPYC)."]}